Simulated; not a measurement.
{"material": "amorphous SiO₂/largely crystalline HfO₂ with an oxide layer of 75% Nb and 25% Ba", "family": "dipole layers between amorphous silica and largely crystalline hafnia", "design": {"dopant": "Nb", "codopant": "Ba", "share": 25}, "added_cations_1e14_per_cm2": {"Ba": 1.81, "Nb": 5.44}, "method": "Learned potentials made this structure. NEP89 quenched the two films, and PET-MAD relaxed them, and then, with every mass set to 25 u, melted the middle of the stack at 5000 K, held it at 3200 K for 4.5 ps, cooled it to 1400 K in 9 ps and then to 100 K, and relaxed it. r²SCAN at 500 eV (PAW, Γ point, dipole correction) then relaxed it for up to 12 steps, towards 0.12 eV/Å. Atoms tagged 0 stayed where the potentials put them, and those tagged 2 moved as one body. The undoped stacks' and crystalline oxides' values were calculated beforehand in the DFT code, with the same PAW files. A threshold shift is the vacuum step of a blank, which is the same stack with a layer of HfO₂, less this stack's.", "check_against_measurements": "This method missed its check: for six elements, differences between mean shifts were 0.32 V off, where 0.25 was allowed and predicting no change gives 0.44. That supports a large change's direction, and not its size. The other quantities are unchecked. No measured shift was compared for Ba. No measured shift was compared for Nb.", "limits": "There is no silicon channel, gate metal or fixed charge, and the layer was put at the interface by hand. The potentials have no explicit long-range electrostatics. PET-MAD's energies favour large dipoles more than r²SCAN's do, so it probably exaggerates differences between layers. The slab's free faces can set its gap. The melt's height is fixed by an assumed volume for each oxide, which the added thickness mostly repeats.", "note": "This is one small glass. Its step scatters from glass to glass by 0.6 to 1.2 V, depending on the layer, so only the mean of many is a prediction. A state's shares are as the DFT code divides it among the atoms, and another division would give other shares.", "zero_of_the_shifts": "The blank only adds HfO₂ to HfO₂, which should shift nothing, yet its vacuum step lies 0.26 ± 0.05 V from that of the stack with no layer, for an unknown cause. So the zero of these shifts is unsure by about that much, and those from the blank were mostly more negative than the measured ones.", "threshold_shift_of_all_cells_V": {"mean": -0.672, "standard_error": 0.066, "cells": 127, "mean_from_the_stack_with_no_layer": -0.406}, "r2SCAN": {"vacuum_step_hafnia_less_silica_eV": 0.746, "slab_gap_eV": 2.715, "highest_filled_state_shares": {"O": 0.96, "Si": 0.0, "Hf": 0.04, "Nb": 0.0, "Ba": 0.0}, "lowest_empty_state_shares": {"O": 0.34, "Si": 0.0, "Hf": 0.04, "Nb": 0.61, "Ba": 0.0}, "threshold_shift_V": -2.271, "largest_force_left_eV_per_angstrom": 0.047, "dopants": {"Ba": {"effective_coordination_number": 6.8, "oxygen_bond_angstrom": 2.851, "share_of_its_oxygens_on_Si": 0.67, "share_of_its_oxygens_on_Hf": 0.33}, "Nb": {"effective_coordination_number": 4.96, "oxygen_bond_angstrom": 1.942, "share_of_its_oxygens_on_Si": 0.31, "share_of_its_oxygens_on_Hf": 0.69}}, "Si_O_Si_bridges": 40, "oxygens_on_one_Si": 16, "O_O_bonds": 0}, "structure_from_the_learned_potentials": {"cell_angstrom": [10.5, 10.5, 30.0], "elements": "O Si Si O O O Si O O O O Si O Si Si O Si Si O O O Si Si O O O O O O O O O Si O O O Si Si O O O Si O O O O Si O Si O Si O O O O Si O O Si Si O O Si Si O O Si O Si O O O Hf O O Hf O O Hf O O O Hf Hf Hf O O Hf O O Hf O O Hf O O O Hf O O O O O O Hf Hf O O O O O O O O O O O Hf Hf O O O O O O Hf Hf O O Hf O O Hf Hf Hf O O O O Hf O Hf Hf Hf O Nb Ba O Nb O Nb O O O O O Ba O Nb O Nb O O O Nb O O O O", "tags": "1101111001111010111110111011011110010100000000110000011001111100100100001221221122211221221112221111111221112112122212211121221222112222211112211111111111111111111111111", "positions_angstrom": [[1.216, 2.422, 9.852], [1.761, 7.998, 9.492], [0.545, 3.571, 8.948], [0.503, 2.646, 12.381], [0.227, 4.764, 10.029], [9.611, 1.005, 10.576], [4.066, 9.415, 11.169], [4.433, 6.752, 5.361], [5.133, 9.379, 5.856], [5.332, 8.412, 11.3], [4.821, 5.482, 9.599], [10.09, 6.165, 10.573], [5.871, 1.011, 14.941], [8.955, 9.348, 6.997], [6.897, 8.962, 11.567], [5.259, 4.156, 5.416], [0.137, 8.389, 14.68], [5.691, 4.515, 13.874], [10.196, 7.193, 18.332], [4.756, 0.154, 10.435], [3.076, 6.582, 13.45], [8.358, 6.497, 8.251], [4.02, 7.018, 18.089], [7.118, 2.185, 12.037], [3.596, 7.101, 16.465], [4.256, 7.725, 7.798], [8.766, 6.527, 9.774], [6.707, 10.134, 12.664], [6.817, 6.023, 8.174], [4.008, 0.692, 16.702], [9.29, 7.852, 13.996], [7.582, 7.623, 12.069], [5.674, 1.021, 9.435], [9.848, 2.943, 7.973], [9.446, 10.3, 8.211], [1.619, 4.38, 14.18], [4.066, 5.213, 5.795], [1.955, 10.412, 13.031], [5.896, 3.523, 7.827], [5.955, 1.586, 5.901], [10.474, 4.151, 5.684], [6.244, 3.152, 6.281], [1.408, 8.662, 8.034], [2.59, 8.597, 5.793], [10.284, 9.016, 6.072], [8.441, 7.936, 7.571], [6.191, 3.184, 11.22], [1.442, 0.378, 11.557], [6.064, 0.06, 6.515], [7.864, 3.404, 6.094], [1.165, 8.214, 6.501], [2.559, 4.74, 5.347], [1.379, 4.453, 7.85], [7.828, 9.457, 10.296], [3.442, 9.751, 12.668], [1.242, 4.994, 6.298], [0.971, 6.608, 6.33], [2.491, 6.533, 9.36], [0.495, 1.626, 11.151], [8.585, 0.229, 9.593], [7.304, 1.207, 9.338], [5.198, 2.464, 10.106], [9.262, 3.897, 6.759], [3.867, 6.323, 8.588], [2.824, 8.889, 10.281], [5.434, 0.229, 8.015], [4.122, 8.143, 6.2], [0.516, 7.506, 10.412], [6.134, 4.733, 8.888], [9.126, 5.378, 7.401], [7.634, 10.082, 6.358], [3.843, 5.244, 7.394], [1.041, 3.834, 17.648], [5.623, 7.691, 22.836], [5.621, 10.414, 22.643], [1.258, 7.584, 17.219], [9.122, 7.69, 22.835], [7.374, 5.204, 24.598], [0.605, 2.555, 14.548], [7.482, 1.253, 20.981], [9.125, 10.414, 22.643], [0.372, 2.764, 24.648], [9.122, 3.911, 24.224], [8.953, 0.048, 16.528], [9.157, 0.039, 20.515], [3.871, 5.205, 24.598], [9.12, 2.44, 22.835], [6.802, 5.409, 18.854], [3.871, 8.013, 24.65], [7.372, 2.763, 24.653], [9.276, 4.294, 20.7], [0.289, 1.209, 20.954], [8.786, 10.317, 18.52], [9.124, 9.16, 24.226], [0.373, 8.012, 24.649], [0.373, 10.455, 24.6], [2.516, 7.0, 18.811], [2.107, 5.65, 20.496], [8.318, 10.358, 14.626], [4.871, 8.335, 18.462], [0.16, 6.333, 20.897], [8.092, 6.03, 20.546], [6.775, 9.856, 16.844], [0.371, 5.205, 24.598], [2.123, 3.91, 24.224], [8.248, 3.676, 15.824], [1.608, 5.498, 16.818], [10.14, 8.863, 16.156], [7.372, 10.453, 24.6], [3.91, 1.936, 20.873], [9.008, 2.276, 14.235], [9.124, 5.164, 22.64], [5.242, 3.998, 12.323], [2.123, 10.413, 22.643], [5.623, 5.165, 22.642], [5.623, 2.44, 22.837], [5.882, 0.485, 18.969], [5.623, 3.911, 24.225], [7.372, 6.576, 23.124], [1.189, 7.253, 15.155], [9.943, 4.187, 18.853], [0.67, 3.776, 21.16], [2.123, 2.439, 22.835], [7.812, 8.876, 20.457], [3.872, 2.764, 24.651], [3.872, 1.324, 23.126], [5.853, 2.154, 20.155], [7.373, 8.012, 24.652], [2.121, 5.164, 22.641], [2.122, 9.16, 24.225], [3.75, 6.352, 21.078], [4.905, 5.727, 18.464], [0.371, 6.575, 23.124], [5.623, 9.161, 24.226], [0.371, 1.324, 23.125], [2.122, 7.691, 22.833], [3.872, 10.454, 24.601], [2.376, 4.026, 19.305], [7.573, 7.289, 18.473], [1.926, 2.36, 20.501], [6.676, 3.385, 14.476], [7.371, 1.325, 23.126], [3.872, 6.576, 23.124], [6.682, 9.074, 18.734], [0.907, 9.332, 13.624], [8.398, 6.386, 13.317], [5.065, 8.924, 14.854], [6.967, 4.233, 10.206], [7.345, 1.232, 13.801], [6.48, 5.924, 13.703], [2.079, 0.854, 16.928], [10.191, 3.512, 16.178], [4.369, 4.682, 14.794], [9.759, 5.809, 12.092], [2.068, 1.094, 14.1], [5.511, 2.73, 18.158], [2.564, 4.54, 11.762], [10.356, 8.923, 20.472], [9.276, 7.53, 19.905], [1.616, 1.638, 18.565], [2.718, 5.71, 14.968], [7.418, 4.775, 17.172], [8.848, 5.201, 14.624], [1.962, 9.494, 17.205], [5.828, 1.23, 17.09], [7.718, 1.815, 16.694], [0.254, 0.929, 16.088], [7.193, 3.739, 20.088], [2.077, 2.703, 16.212]]}, "structure_after_r2SCAN": {"cell_angstrom": [10.5, 10.5, 30.0], "elements": "O Si Si O O O Si O O O O Si O Si Si O Si Si O O O Si Si O O O O O O O O O Si O O O Si Si O O O Si O O O O Si O Si O Si O O O O Si O O Si Si O O Si Si O O Si O Si O O O Hf O O Hf O O Hf O O O Hf Hf Hf O O Hf O O Hf O O Hf O O O Hf O O O O O O Hf Hf O O O O O O O O O O O Hf Hf O O O O O O Hf Hf O O Hf O O Hf Hf Hf O O O O Hf O Hf Hf Hf O Nb Ba O Nb O Nb O O O O O Ba O Nb O Nb O O O Nb O O O O", "tags": "1101111001111010111110111011011110010100000000110000011001111100100100001221221122211221221112221111111221112112122212211121221222112222211112211111111111111111111111111", "positions_angstrom": [[1.275, 2.39, 9.768], [1.795, 7.977, 9.478], [0.545, 3.571, 8.948], [0.754, 2.562, 12.312], [0.254, 4.749, 10.024], [9.728, 0.959, 10.573], [4.222, 9.294, 11.101], [4.433, 6.752, 5.361], [5.133, 9.379, 5.856], [5.525, 8.343, 11.166], [4.82, 5.474, 9.6], [10.135, 6.161, 10.567], [6.233, 0.941, 14.936], [8.955, 9.348, 6.997], [7.057, 8.893, 11.575], [5.259, 4.156, 5.416], [0.426, 8.239, 14.631], [5.965, 4.39, 13.907], [10.622, 6.972, 18.2], [4.811, 0.115, 10.429], [3.429, 6.398, 13.354], [8.358, 6.497, 8.251], [4.472, 6.879, 17.945], [7.358, 2.152, 11.969], [3.978, 6.946, 16.34], [4.256, 7.725, 7.798], [8.806, 6.509, 9.764], [6.846, 10.097, 12.623], [6.817, 6.023, 8.174], [4.427, 0.578, 16.669], [9.52, 7.764, 14.024], [7.733, 7.582, 12.145], [5.734, 0.982, 9.45], [9.848, 2.943, 7.973], [9.446, 10.3, 8.211], [1.96, 4.228, 14.087], [4.066, 5.213, 5.795], [2.144, 10.272, 12.921], [5.896, 3.523, 7.827], [5.955, 1.586, 5.901], [10.474, 4.151, 5.684], [6.244, 3.152, 6.281], [1.408, 8.662, 8.034], [2.59, 8.597, 5.793], [10.284, 9.016, 6.072], [8.441, 7.936, 7.571], [6.366, 3.132, 11.215], [1.594, 0.274, 11.459], [6.064, 0.06, 6.515], [7.864, 3.404, 6.094], [1.165, 8.214, 6.501], [2.559, 4.74, 5.347], [1.379, 4.453, 7.85], [7.986, 9.383, 10.303], [3.609, 9.578, 12.593], [1.242, 4.994, 6.298], [0.971, 6.608, 6.33], [2.463, 6.487, 9.302], [0.657, 1.548, 11.087], [8.665, 0.193, 9.622], [7.361, 1.132, 9.346], [5.302, 2.424, 10.148], [9.262, 3.897, 6.759], [3.867, 6.323, 8.588], [2.968, 8.775, 10.215], [5.434, 0.229, 8.015], [4.122, 8.143, 6.2], [0.551, 7.515, 10.406], [6.134, 4.733, 8.888], [9.126, 5.378, 7.401], [7.634, 10.082, 6.358], [3.843, 5.244, 7.394], [1.494, 3.667, 17.566], [6.193, 7.452, 22.708], [6.192, 10.176, 22.514], [1.675, 7.435, 17.12], [9.692, 7.452, 22.706], [7.944, 4.966, 24.469], [0.926, 2.435, 14.474], [8.068, 1.057, 20.861], [9.695, 10.175, 22.515], [0.942, 2.525, 24.519], [9.692, 3.673, 24.096], [9.313, -0.076, 16.424], [9.71, -0.179, 20.4], [4.442, 4.966, 24.469], [9.69, 2.201, 22.706], [7.211, 5.25, 18.866], [4.442, 7.774, 24.521], [7.942, 2.524, 24.525], [9.78, 4.05, 20.619], [0.843, 0.976, 20.822], [9.215, 10.13, 18.409], [9.694, 8.922, 24.098], [0.943, 7.774, 24.521], [0.943, 10.217, 24.472], [2.98, 6.879, 18.695], [2.661, 5.479, 20.377], [8.652, 10.286, 14.487], [5.356, 8.197, 18.242], [0.687, 6.116, 20.769], [8.584, 5.831, 20.504], [7.214, 9.71, 16.749], [0.941, 4.967, 24.469], [2.693, 3.672, 24.096], [8.636, 3.561, 15.798], [2.01, 5.353, 16.73], [10.503, 8.742, 16.113], [7.942, 10.215, 24.472], [4.429, 1.732, 20.779], [9.329, 2.198, 14.175], [9.694, 4.926, 22.512], [5.468, 3.924, 12.36], [2.693, 10.175, 22.514], [6.193, 4.926, 22.513], [6.193, 2.201, 22.709], [6.371, 0.298, 18.935], [6.193, 3.673, 24.096], [7.942, 6.337, 22.996], [1.5, 7.097, 15.046], [10.424, 3.968, 18.767], [1.172, 3.542, 21.072], [2.693, 2.2, 22.707], [8.346, 8.677, 20.36], [4.443, 2.525, 24.522], [4.442, 1.086, 22.997], [6.382, 1.95, 20.157], [7.943, 7.774, 24.523], [2.692, 4.926, 22.513], [2.693, 8.922, 24.097], [4.332, 6.124, 20.923], [5.346, 5.585, 18.312], [0.942, 6.336, 22.995], [6.193, 8.922, 24.098], [0.941, 1.086, 22.996], [2.692, 7.452, 22.705], [4.442, 10.216, 24.473], [2.86, 3.848, 19.186], [8.016, 7.089, 18.422], [2.448, 2.17, 20.404], [7.026, 3.3, 14.443], [7.942, 1.086, 22.998], [4.442, 6.337, 22.995], [7.19, 8.902, 18.633], [1.115, 9.186, 13.52], [8.58, 6.317, 13.377], [5.342, 8.875, 14.906], [7.025, 4.221, 10.159], [7.642, 1.168, 13.752], [6.689, 5.838, 13.785], [2.471, 0.715, 16.81], [10.588, 3.411, 16.098], [4.664, 4.479, 14.856], [9.878, 5.77, 12.084], [2.331, 0.948, 13.98], [5.934, 2.562, 18.17], [2.772, 4.45, 11.674], [10.896, 8.706, 20.291], [9.768, 7.308, 19.818], [2.052, 1.461, 18.457], [3.058, 5.557, 14.892], [7.846, 4.587, 17.212], [9.141, 5.161, 14.65], [2.421, 9.331, 16.917], [6.241, 1.093, 17.094], [8.12, 1.691, 16.651], [0.61, 0.818, 16.016], [7.68, 3.551, 20.037], [2.478, 2.536, 16.08]]}, "run_times": ["melt and quench of 2 cells with the learned potential PET-MAD, 64 runs (169 atoms): 2,236 to 5,344 s each on 4 vCPUs (AMD EPYC, Intel Xeon).", "r²SCAN relaxation, 127 runs (169 atoms): 127 to 1,087 s each on 16 vCPUs (AMD EPYC, Intel Xeon).", "HSE06 single point, 4 runs (169 atoms): 777 to 958 s each on 16 vCPUs (Intel Xeon)."]}